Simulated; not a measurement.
{"material": "amorphous Hf₄₀Zr₃₆Al₂₄ oxide", "family": "amorphous high-κ oxides", "design": {"base": "Al", "second": "Zr", "second_percent": 36, "third": "Hf", "third_percent": 40, "fourth": null, "fourth_percent": 0, "nitrogen": 0}, "nominal_atomic_percent": {"Al": 8.33, "Hf": 13.89, "O": 65.28, "Zr": 12.5}, "method": "One cell of this glass, which learned potentials quenched from the melt and DFT then relaxed. One cell's values scatter about the glass's. Springs kept the hot anions from pairing. So fast a quench leaves more disorder than a real glass has, and the composition may really crystallise or unmix. VASP then calculated the cells in r²SCAN+rVV10 at one k-point, without spin. A cell counts as relaxed if no force is over 0.15 eV/Å. A learned potential proposes how the ions follow a strain or a field, and directions in which it slides are pinned. That can leave one cell's modulus a fifth too high. The moduli are Voigt's averages, an upper bound. Neighbours are counted within 1.32 times the cation's usual distance to its three nearest anions, and their means are over the cations. The mean bond length averages each kind of bond's median. The formation energy is from the elements' crystals and molecules, whose runs had their own cutoff and k-meshes, with no correction. The electrons' responses are plain r²SCAN's. The spectrum is of independent electrons on a finer mesh, with the empty bands raised by HSE06's shift. Tauc's line is fitted where α is 30,000 to 200,000 per cm, and no gap is given where it ends well below the cells' lowest transitions. The index is at 633 nm, from ε∞ in a finite field, with that spectrum's dispersion.", "check_against_measurements": {"summary": "Against measurements on dense films and bulk glasses of oxides and oxynitrides, this method's mean error, and its root-mean-square error in a change, were: density 1% low and 5% (45 cases); Young's modulus 18% low and 21% (29 cases); index 1% high and 3% (34 cases); dielectric constant κ 3% low and 37% (76 cases); Tauc gap 13% low and 23% (31 cases, and 1 with no value). Over amorphous materials of all sorts, they were 1% high and 2% for 50 bond lengths, and 1% high and 13% for 53 coordination numbers. No formation energy or thermal conductivity was compared.", "properties": {"density": {"bar": "met", "least_change_taken_as_resolved": "12%"}, "Young's modulus": {"bar": "missed, with an error in a change of 21% (23% among films), against a bar of 11% and 64% for predicting no change", "least_change_taken_as_resolved": "26%"}, "refractive index": {"bar": "missed, with an error in a change of 4.1% among films, against a bar of 3.5% and 19% for predicting no change", "least_change_taken_as_resolved": "7%"}, "dielectric constant κ": {"bar": "missed, with an error in a change of 37% (45% among films), against a bar of 15% and 90% for predicting no change", "least_change_taken_as_resolved": "57%"}, "Tauc gap": {"bar": "missed, with an error in a change of 23%, against a bar of 9% and 39% for predicting no change", "least_change_taken_as_resolved": "26%"}, "mean bond length": {"bar": "missed, with an error in a change of 2.7% among films, against a bar of 2% and 22% for predicting no change", "least_change_taken_as_resolved": "4%"}, "mean coordination number": {"bar": "missed, with an error in a change of 13% (15% among films), against a bar of 10% and 69% for predicting no change", "least_change_taken_as_resolved": "17%"}}}, "known_limit": "In the comparison with measurements, five of nine films with much La or Zr had a calculated κ of 1.6 to 1.8 times the measured one, though two of LaLuO₃ had a third too little. So a rise in κ that comes from adding either may not be real.", "atoms_in_the_cell": {"Al": 8, "Hf": 13, "O": 64, "Zr": 13}, "density_g_per_cm3": 6.777, "youngs_modulus_gpa": 163.244, "mean_coordination": 6.029, "mean_bond_length_angstrom": 2.063, "formation_energy_ev_per_atom": -3.6, "static_dielectric_constant": 19.951, "refractive_index": 2.066, "tauc_gap_ev": 5.328, "bulk_modulus_gpa": 147.025, "shear_modulus_gpa": 62.072, "electronic_dielectric_constant": 4.146, "hse06_gap_between_levels_at_gamma_ev": 5.374, "failures": [], "structure_from_the_learned_potential": {"cubic_cell_side_angstrom": 10.512, "positions_angstrom": {"Al": [[0.496, 8.886, 4.06], [6.127, 0.222, 5.09], [4.728, 0.761, 0.299], [7.574, 9.896, 10.089], [7.818, 8.385, 4.301], [7.511, 1.753, 1.635], [5.663, 9.693, 2.19], [6.239, 7.306, 10.238]], "Hf": [[4.976, 3.789, 9.805], [1.877, 1.266, 9.245], [3.542, 8.668, 5.027], [8.928, 2.792, 9.607], [4.052, 2.68, 6.23], [2.297, 9.069, 1.275], [10.166, 0.409, 1.215], [2.438, 5.636, 5.029], [7.112, 2.533, 7.074], [7.438, 4.803, 1.92], [4.975, 6.658, 2.78], [9.114, 10.386, 6.976], [7.198, 5.242, 5.195]], "O": [[2.303, 2.178, 5.155], [3.823, 1.987, 9.922], [1.277, 3.0, 8.129], [0.082, 1.912, 10.234], [6.766, 3.175, 8.949], [3.04, 9.898, 9.229], [9.371, 4.257, 8.317], [6.6, 6.31, 6.859], [5.367, 8.138, 8.666], [0.779, 5.729, 10.036], [2.706, 9.196, 6.787], [6.736, 7.017, 4.117], [1.577, 7.448, 4.489], [10.233, 7.637, 8.251], [2.232, 10.008, 4.385], [7.928, 7.058, 9.568], [8.147, 0.995, 0.12], [8.376, 3.46, 5.661], [3.988, 6.756, 5.715], [3.644, 4.007, 4.69], [0.683, 9.624, 2.455], [9.022, 5.889, 6.135], [0.955, 4.554, 2.097], [10.332, 1.921, 5.817], [3.134, 4.563, 10.325], [5.021, 1.521, 4.562], [2.811, 6.811, 8.343], [6.254, 6.375, 1.299], [8.631, 0.694, 2.598], [0.184, 1.895, 2.962], [8.081, 9.461, 8.408], [3.081, 1.183, 7.374], [5.718, 3.651, 1.141], [5.494, 5.736, 9.494], [3.191, 5.723, 3.028], [5.139, 9.537, 5.961], [6.528, 8.889, 0.748], [1.647, 0.369, 0.57], [8.554, 4.962, 3.593], [5.55, 1.328, 7.038], [1.37, 5.309, 6.753], [5.83, 0.164, 9.541], [4.58, 8.563, 3.283], [7.744, 0.876, 5.612], [5.909, 3.802, 6.031], [3.32, 2.597, 2.258], [9.46, 7.915, 3.746], [8.111, 8.719, 6.033], [9.016, 6.054, 1.389], [0.598, 0.003, 7.946], [3.94, 4.225, 7.78], [5.868, 4.862, 3.45], [10.405, 9.854, 5.43], [5.871, 1.04, 1.71], [0.816, 7.185, 1.788], [7.266, 2.731, 3.174], [0.653, 4.569, 4.521], [9.272, 9.267, 0.349], [3.605, 7.351, 1.141], [1.227, 8.387, 10.251], [4.062, 10.049, 1.351], [6.758, 9.746, 3.696], [8.357, 3.306, 0.957], [8.686, 1.588, 7.977]], "Zr": [[5.055, 2.961, 3.117], [1.73, 3.056, 3.297], [4.646, 10.093, 7.996], [2.217, 5.815, 1.123], [10.219, 6.02, 3.121], [8.314, 7.301, 7.518], [1.937, 4.825, 8.664], [1.542, 0.563, 6.003], [10.238, 4.013, 6.547], [9.879, 7.308, 10.485], [8.992, 1.956, 4.18], [1.601, 8.462, 8.322], [4.759, 6.416, 7.739]]}}, "structure_relaxed_by_dft": {"cubic_cell_side_angstrom": 10.516, "positions_angstrom": {"Al": [[0.499, 8.892, 4.063], [6.131, 0.214, 5.086], [4.721, 0.763, 0.308], [7.567, 9.9, 10.091], [7.828, 8.389, 4.302], [7.508, 1.761, 1.637], [5.667, 9.694, 2.189], [6.233, 7.302, 10.243]], "Hf": [[4.987, 3.781, 9.807], [1.866, 1.263, 9.249], [3.539, 8.662, 5.034], [8.92, 2.787, 9.607], [4.047, 2.681, 6.239], [2.288, 9.078, 1.296], [10.162, 0.416, 1.22], [2.441, 5.637, 5.022], [7.112, 2.527, 7.069], [7.447, 4.806, 1.921], [4.983, 6.661, 2.79], [9.126, 10.383, 6.994], [7.199, 5.238, 5.196]], "O": [[2.301, 2.178, 5.158], [3.821, 1.988, 9.929], [1.303, 2.991, 8.149], [0.072, 1.902, 10.237], [6.777, 3.181, 8.95], [3.027, 9.909, 9.217], [9.391, 4.245, 8.319], [6.603, 6.317, 6.849], [5.366, 8.133, 8.673], [0.782, 5.745, 10.03], [2.706, 9.204, 6.78], [6.745, 7.019, 4.115], [1.585, 7.455, 4.492], [10.231, 7.662, 8.24], [2.223, 9.998, 4.374], [7.927, 7.06, 9.571], [8.14, 0.996, 0.124], [8.377, 3.457, 5.653], [3.994, 6.754, 5.705], [3.65, 4.007, 4.687], [0.662, 9.632, 2.457], [9.028, 5.88, 6.143], [0.959, 4.557, 2.087], [10.336, 1.928, 5.828], [3.147, 4.569, 10.336], [5.031, 1.522, 4.573], [2.818, 6.809, 8.34], [6.257, 6.376, 1.302], [8.625, 0.699, 2.601], [0.178, 1.903, 2.962], [8.062, 9.462, 8.41], [3.082, 1.18, 7.372], [5.728, 3.645, 1.14], [5.501, 5.73, 9.497], [3.19, 5.729, 3.032], [5.14, 9.545, 5.966], [6.53, 8.888, 0.748], [1.639, 0.356, 0.569], [8.559, 4.969, 3.599], [5.539, 1.339, 7.057], [1.397, 5.288, 6.751], [5.823, 0.165, 9.551], [4.585, 8.573, 3.29], [7.732, 0.876, 5.628], [5.908, 3.803, 6.028], [3.327, 2.597, 2.265], [9.469, 7.915, 3.751], [8.123, 8.722, 6.031], [9.028, 6.051, 1.386], [0.594, 0.003, 7.942], [3.962, 4.217, 7.795], [5.872, 4.869, 3.452], [10.39, 9.887, 5.405], [5.87, 1.037, 1.716], [0.825, 7.196, 1.796], [7.269, 2.741, 3.171], [0.659, 4.579, 4.513], [9.274, 9.274, 0.342], [3.617, 7.355, 1.145], [1.239, 8.379, 10.261], [4.058, 10.048, 1.348], [6.762, 9.745, 3.697], [8.355, 3.308, 0.954], [8.682, 1.582, 7.98]], "Zr": [[5.059, 2.967, 3.129], [1.729, 3.062, 3.29], [4.644, 10.112, 7.994], [2.222, 5.831, 1.12], [10.22, 6.02, 3.121], [8.312, 7.309, 7.525], [1.948, 4.826, 8.673], [1.546, 0.557, 5.994], [10.244, 4.027, 6.537], [9.881, 7.318, 10.492], [8.993, 1.944, 4.192], [1.607, 8.463, 8.333], [4.767, 6.413, 7.738]]}}, "run_times": ["melt and quench on the learned potential PET-MAD-S 1.6 (with VASP's single points, to correct its pressure), 6 runs (98 to 103 atoms): 7,278 to 8,952 s each on 4 vCPUs (AMD EPYC).", "r²SCAN+rVV10 relaxation in VASP, 6 runs (98 to 103 atoms): 298 to 648 s each on 16 vCPUs (AMD EPYC, Intel Xeon).", "r²SCAN response to a field in VASP, 4 runs (98 to 101 atoms): 1,579 to 8,934 s each on 16 vCPUs (AMD EPYC).", "r²SCAN+rVV10 force constants in VASP, 4 runs (98 to 101 atoms): 487 to 763 s each on 16 vCPUs (AMD EPYC).", "r²SCAN+rVV10 elastic constants in VASP, 5 runs (98 to 103 atoms): 672 to 2,338 s each on 16 vCPUs (AMD EPYC, Intel Xeon).", "HSE06 levels in VASP, 4 runs (98 to 101 atoms): 197 to 285 s each on 16 vCPUs (AMD EPYC).", "r²SCAN optical spectrum in VASP, 4 runs (98 to 101 atoms): 592 to 653 s each on 16 vCPUs (AMD EPYC, Intel Xeon).", "r²SCAN+rVV10 elastic constants in VASP, with no result: 1,255 s on 16 vCPUs (AMD EPYC)."]}